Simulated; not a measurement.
{"formula": "RbVO3", "space_group": "Pbcm", "property": "Seebeck coefficient against doping and temperature", "of": {"carriers": "holes"}, "method": {"name": "Boltzmann equation at a constant relaxation time, on HSE06's bands with spin–orbit coupling", "program": "The DFT code and BoltzTraP2 26.3.1", "known_error": "In our only tests with gaps over 1 eV in r²SCAN, on three oxides and TiCoSb, whose gaps reach 2.2 eV, it fell short of all 14 measured coefficients, typically by a third. Our tests had bands that were fitted to HSE06's levels at fewer k-points. Our checks add no k-points between the lines that a note describes, so a value can occasionally be off by several times what they show, above all where many bands cross near an edge, as in a supercell."}, "notes": ["Each mass is that of one parabolic band with as many holes and the same conductivity or Seebeck coefficient.", "The values without an axis are for grains of all orientations side by side.", "While one sign of carrier conducts, the coefficient depends on how the relaxation time changes with energy, and not on its length. The second set of values has scattering in proportion to the density of states, which in doped crystals missed measurements by more, nearly always falling short, and sometimes had the wrong sign.", "Doping only moves the Fermi level in the static crystal's bands, which is crude at 10²¹ per cm³. Phonon drag and polarons are left out, and whether the crystal can be so doped or so heated isn't calculated.", "The remaining notes are on the crystal's structure and ground state.", "In a chromate or an alkali metal's vanadate, the gap in r²SCAN can be too wide, as four were by 15 to 23% in our tests."], "caution": "Some of these results are doubtful; see the notes after them.", "values": {"net_doping_per_cm3": [1e+18, 1e+19, 1e+20, 1e+21], "seebeck_coefficient_microvolt_per_K": {"300 K": [791, 593, 396, 205], "600 K": [859, 660, 462, 264], "900 K": [886, 688, 489, 291]}, "seebeck_coefficient_with_scattering_by_density_of_states_microvolt_per_K": {"300 K": [738, 540, 344, 163], "600 K": [836, 638, 440, 247], "900 K": [890, 692, 493, 298]}, "seebeck_coefficient_by_axis_microvolt_per_K": {"a": {"300 K": [793, 595, 397, 204], "600 K": [848, 649, 451, 252], "900 K": [866, 668, 469, 269]}, "b": {"300 K": [774, 576, 379, 199], "600 K": [null, null, null, null], "900 K": [null, null, null, null]}, "c": {"300 K": [793, 595, 398, 213], "600 K": [881, 682, 484, 288], "900 K": [926, 727, 529, 332]}}, "conductivity_over_relaxation_time_1e18_per_ohm_m_s": {"300 K": [0.005, 0.05, 0.49, 4.8], "600 K": [0.0041, 0.041, 0.41, 4.0], "900 K": [0.0036, 0.036, 0.36, 3.5]}, "conductivity_over_relaxation_time_by_axis_1e18_per_ohm_m_s": {"a": {"300 K": [0.011, 0.1, 1.0, 10], "600 K": [0.0085, 0.085, 0.84, 8.2], "900 K": [0.0068, 0.068, 0.68, 6.6]}, "b": {"300 K": [0.0015, 0.015, 0.15, 1.3], "600 K": [null, null, null, null], "900 K": [null, null, null, null]}, "c": {"300 K": [0.0029, 0.029, 0.29, 2.7], "600 K": [0.0026, 0.026, 0.26, 2.6], "900 K": [0.0026, 0.026, 0.26, 2.6]}}, "fermi_level_below_the_valence_band_top_eV": {"300 K": [-0.17, -0.11, -0.05, 0.01], "600 K": [-0.4, -0.28, -0.17, -0.04], "900 K": [-0.65, -0.47, -0.29, -0.11]}, "conductivity_mass_in_electron_masses": {"300 K": [5.7, 5.7, 5.7, 5.9], "600 K": [6.8, 6.8, 6.8, 7.0], "900 K": [7.9, 7.9, 7.9, 8.1]}, "seebeck_mass_in_electron_masses": {"300 K": [10, 10, 10, 10], "600 K": [8.5, 8.5, 8.4, 8.2], "900 K": [7.0, 7.0, 7.0, 6.8]}, "highest_power_factor_over_relaxation_time_1e10_W_per_m_K2_s": {"300 K": 20, "600 K": 28, "900 K": 29}, "doping_at_that_power_factor_per_cm3": {"300 K": 1e+21, "600 K": 1e+21, "900 K": 1e+21}, "seebeck_coefficient_at_that_power_factor_microvolt_per_K": {"300 K": 205, "600 K": 264, "900 K": 291}, "gap_of_these_bands_eV": 4.68}, "structure": {"cell": {"a": 5.303, "b": 11.381, "c": 5.702}, "sites": [["Rb", "4d", 0.068, 0.1009, 0.25], ["V", "4d", 0.4666, 0.8346, 0.25], ["O", "4c", 0.4318, 0.25, 0], ["O", "4d", 0.1579, 0.8497, 0.25], ["O", "4d", 0.3975, 0.4633, 0.25]], "relaxed_in": "r²SCAN", "starting_structure": "a measured one from the Crystallography Open Database"}, "ground_state": {"method": "r²SCAN", "program": "dft", "energy_above_hull_meV_per_atom": 0, "magnetic_order": "none"}, "notes_on_the_results": {"notes": ["The holes are so heavy that they may hop rather than move in bands, which the calculation assumes.", "HSE06's levels were calculated at every k-point. A rough fit to them, from r²SCAN's bands, served only to choose the first of those k-points.", "The bands have a gap of 4.68 eV, against a gap of 3.45 eV in r²SCAN with spin–orbit coupling.", "Within 0.3 eV of their top, the valence bands have maxima at the zone-boundary point k = (0.5, 0, 0.5) (one valley, shared by 2 bands), at the zone-boundary point k = (0.5, 0.5, 0.5) (one valley, shared by 2 bands, 0.04 eV lower), at the zone-boundary point k = (0.5, 0, 0) (one valley, 0.06 eV lower), at the zone-boundary point k = (0.5, 0, 0) (one valley, 0.10 eV lower) and further off at other points. Here k is in the reciprocal axes of the conventional cell. Valleys with a barrier of under 15 meV between them count as one. Where two bands cross, the interpolation can make the crossing look like a valley.", "The sums count the calculated bands' states within 1.2 eV of the band edges, with BoltzTraP2's limit on the Fermi function's argument (fd._FD_XMAX) set to 60. For the second set, our script finds the mean squared velocity at each energy in bins of 0.005 meV, on up to eight randomly shifted k-meshes.", "BoltzTraP2 interpolated the bands from 432 k-points that symmetry leaves distinct, and misses further points near the edges by about 1 meV. The crystal's lattice planes lie up to 11.4 Å apart, so each k-point near a band edge was put on a line of 16 across the zone, at right angles to those planes. As a check, the sums were repeated with lines of half as many, and with a Fourier series that is smoother from one line to the next, each time with other random shifts. That changes the given tables of Seebeck coefficients and conductivities by 5% or less, with a coefficient's size taken as at least 86 μV/K and at most 500. Any that it changes by over 5%, or doesn't give, is null, as is an axis's coefficient wherever its conductivity is. So is any mass or power factor that rests on one, or itself changes by over 10%, or whose best doping isn't settled.", "The highest power factor is sought among the dopings of 10¹⁷ to 10²¹ per cm³ that give the coefficient the carriers' own sign, and leave the Fermi level within 0.5 eV of the gap. At 300, 600 and 900 K it is still rising at one of those limits.", "The remaining notes are on the crystal's structure and ground state.", "Learned potentials relaxed some other structures of this formula and put them higher, and DFT didn't calculate them, so one may still be lower."]}, "run_times": {"this_property": ["r²SCAN+SOC single point with band energies, 6 runs (20 atoms, 24 k-points): from 8 s (bands at 8 k-points) to 33 s (bands at 50 k-points) on 16 vCPUs, summing to 2.1 min.", "Gaussian-process model of a hybrid's correction to the bands, 4 runs: 1 to 3 s each on 4 vCPUs (Intel Xeon), summing to 8 s.", "HSE06+SOC single point with band energies, 6 runs (20 atoms, 18 k-points, light settings): from 47 s (bands at 6 k-points) to 93 s (bands at 9 k-points) on 32 vCPUs (AMD EPYC), summing to 6.4 min.", "HSE06+SOC single point with band energies, 9 runs (20 atoms, 18 k-points, light settings): from 5.4 min to 20 min (both of those: bands at 55 k-points) on 32 vCPUs (Intel Xeon), summing to 86 min.", "BoltzTraP2, band interpolation and Boltzmann transport, 3 runs (20 atoms, 20 bands): from 32 s (240 irreducible k-points) to 44 s (432 irreducible k-points) on 4 vCPUs (Intel Xeon), summing to 1.8 min.", "BoltzTraP2, band interpolation and search for valleys (20 atoms, 20 bands, 100 irreducible k-points): 3 s on 4 vCPUs (Intel Xeon).", "Together these used 50 vCPU-hours."]}}